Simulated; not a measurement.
{"formula": "CaY2Al6", "space_group": "P6/mmm", "property": "relaxed structure and formation energy", "method": {"name": "r²SCAN", "program": "dft", "known_error": "On alloys and other crystals with few anions or none in our tests, it missed measured formation enthalpies by 0.05 eV per atom and volumes by 1.5% on average. Its competing phases and elements may have used any of our builds. Put on one zero, their energies agreed within 0.13 meV per atom in nine of ten, but about one magnetic run in fifty ended in another state."}, "notes": ["A learned potential took the relaxation's first steps, and DFT finished it. No distortion of lower symmetry was looked for, except any that an order of spins or orbitals brings, so the crystal may be unstable against one.", "The hull is built from a list of measured and predicted phases of these elements, in the same method. Most of those were relaxed by a learned potential and then loosely by DFT, which in a few left the potential's cell as it was.", "In our tests the cohesive energies of 22 transition metals missed by 0.4 eV per atom on average, and a compound carries its elements' errors in proportion.", "The states at the Fermi level are averaged over about 0.1 eV.", "The formation energy is relative to fcc Ca, hcp Y (ferromagnetic in r²SCAN, unlike the real metal; the moments lower that metal by about 40 meV per Y atom) and fcc Al.", "Our list of phases has no other structure of this formula, so none was compared."], "values": {"formation_energy_eV_per_atom": -0.444, "energy_above_hull_meV_per_atom": 64, "cohesive_energy_eV_per_atom": 3.99, "band_gap_eV": 0.0, "states_at_fermi_level_per_eV_per_atom": 0.38, "unenhanced_sommerfeld_coefficient_mJ_per_K2_per_mol_of_atoms": 0.9, "density_g_per_cm3": 3.27, "volume_Å3_per_atom": 21.45, "magnetic_order": "none", "dimensions_of_bonding": 3, "is_polar": false, "nearest_neighbours_Å": {"Al–Al": 2.6, "Y–Al": 3.18, "Ca–Al": 3.19}, "neighbours": {"Ca": "12 Al at 3.19 Å and 2 Ca at 3.58 Å", "Y": "12 Al at 3.18 Å and 2 Y at 3.58 Å", "Al": "3 Al (1 at 2.60 and 2 at 2.64 Å), 4 Y at 3.18 Å and 2 Ca at 3.19 Å"}, "lowest_mixture_of_other_formulas": [{"formula": "YAl2", "space_group": "Fd-3m", "share_of_atoms": 0.667, "formation_energy_eV_per_atom": -0.581, "structure_is_from": "the Materials Project"}, {"formula": "CaAl2", "space_group": "Fd-3m", "share_of_atoms": 0.333, "formation_energy_eV_per_atom": -0.363, "structure_is_from": "the Materials Project"}], "energy_above_that_mixture_meV_per_atom": 64}, "structure": {"cell": {"a": 7.886, "c": 3.584}, "sites": [["Ca", "1a", 0, 0, 0], ["Y", "2c", "1/3", "2/3", 0], ["Al", "6k", 0.3349, 0, 0.5]], "relaxed_in": "r²SCAN", "before_relaxation": {"source": "a calculated one from the Alexandria database", "space_group": "P6/mmm", "cell": {"a": 7.94, "c": 3.539}, "sites": [["Ca", "1a", 0, 0, 0], ["Y", "2c", "1/3", "2/3", 0], ["Al", "6k", 0.3347, 0, 0.5]]}}, "notes_on_the_results": {"notes": ["No lower state came from starting with parallel or opposed spins."]}, "run_times": {"relaxation_and_ground_state": ["The learned potential PET-MAD, first guess at the structure, which DFT may not use (9 atoms): 12 s on 4 vCPUs (AMD EPYC).", "r²SCAN single point, 7 runs (9 atoms): from 6 s (250 k-points, light settings) to 16 s (250 k-points, spin-polarised, light settings) on 4 vCPUs, summing to 72 s.", "r²SCAN single point, 3 runs (18 atoms, spin-polarised, light settings): from 7 s (5×5×5 k-mesh) to 12 s (180 k-points) on 16 vCPUs (AMD EPYC), summing to 27 s.", "r²SCAN relaxation (9 atoms, 250 k-points, 4 steps): 11 s on 4 vCPUs (AMD EPYC).", "r²SCAN relaxation (9 atoms, 686 k-points, 4 steps): 9 s on 16 vCPUs (AMD EPYC).", "r²SCAN single point with band energies (9 atoms, 275 k-points, bands at 132 k-points): 6 s on 16 vCPUs (AMD EPYC).", "Together these used 18 vCPU-minutes."]}}